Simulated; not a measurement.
{"formula": "K2NaMgBr5", "space_group": "Cmc2_1", "property": "Bader charges", "method": {"name": "r²SCAN+rVV10, with Bader's analysis of the density", "program": "our DFT code", "known_error": "In our tests on over 100 crystals, our DFT code's and VASP's mean charges of an element differed by 0.01 e in the median, and by about 0.3 e at most, in perchlorates, where our DFT code's match a calculation with all the electrons."}, "notes": ["A Bader charge is not an oxidation state: in a salt it's usually smaller, and in an alloy it also counts how the atoms share the space.", "Our own script averages the atoms' charges, and gives any maximum of the density on a bond between two like atoms of a non-metal or metalloid to those atoms.", "The remaining notes are on the crystal's structure and ground state.", "The gap of a halide in r²SCAN+rVV10 is typically 25 to 35% too narrow, by our tests."], "values": {"mean_charges_e": {"K": 0.85, "Na": 0.87, "Mg": 1.7, "Br": -0.85}, "mean_basin_volumes_Å3": {"K": 21.5, "Na": 9.7, "Mg": 6.3, "Br": 41.6}}, "structure": {"cell": {"a": 4.317, "b": 18.042, "c": 13.706}, "sites": [["K", "4a", 0, 0.1096, 0], ["K", "4a", 0, 0.1522, 0.3787], ["Na", "4a", 0, 0.2131, 0.6687], ["Mg", "4a", 0, 0.4739, 0.2456], ["Br", "4a", 0, 0.0471, 0.6473], ["Br", "4a", 0, 0.2822, 0.0298], ["Br", "4a", 0, 0.3316, 0.31], ["Br", "4a", 0, 0.3791, 0.6906], ["Br", "4a", 0, 0.4848, 0.9202]], "relaxed_in": "r²SCAN+rVV10", "starting_structure": "a calculated one from the Alexandria database"}, "ground_state": {"method": "r²SCAN+rVV10", "program": "our DFT code", "energy_above_hull_meV_per_atom": 30, "magnetic_order": "none"}, "run_times": {"this_property": ["Our DFT code, r²SCAN+rVV10 single point with Bader charges (18 atoms, 80 k-points): 26 s on 16 vCPUs (Intel Xeon)."]}}